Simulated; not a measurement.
{"formula": "MgTe", "space_group": "P6_3mc", "property": "an insulator's quasiparticle gap, as photoemission measures it", "method": {"name": "G₀W₀, starting from the crystal as relaxed in r²SCAN+rVV10", "program": "dft", "settings": {"start": "PBE"}, "as_run": ["G₀W₀ from PBE, by the DFT code, on the structure that r²SCAN+rVV10 relaxed in the DFT code, with the screening's full dependence on frequency and without spin–orbit coupling or phonons."], "by_quantity": ["band gap, least direct gap: G₀W₀ from PBE"], "in_general": "One step of many-body perturbation theory corrects a starting functional's band edges for screened exchange and correlation. Excitons, phonons and spin–orbit coupling, which usually lower absorption edges, are left out. Started from r²SCAN it averaged 0.1 eV above 24 simple solids' measured gaps, and started from HSE06 0.3, scattering by 0.2. From r²SCAN, shallow filled d levels left gaps too narrow, by 1.4 eV in CuCl and 0.5 in ZnO, probably partly because our basis is incomplete. The DFT code calculates the quasiparticle levels. Our own scripts extrapolate them in plane waves and k-points, interpolate the corrections onto the crystal's denser bands, and for heavy atoms may estimate spin–orbit coupling from its effect in r²SCAN.", "caveats": ["One step of GW depends on its start. From PBE it usually leaves gaps too narrow, most with shallow filled d levels, or where it more than doubles PBE's gap."]}, "notes": ["G₀W₀ from PBE, by the DFT code, on the structure that r²SCAN+rVV10 relaxed in the DFT code, with the screening's full dependence on frequency and without spin–orbit coupling or phonons."], "structure": {"cell": {"a": 4.559, "c": 7.426}, "sites": [["Mg", "2b", "1/3", "2/3", 0], ["Te", "2b", "1/3", "2/3", 0.3762]], "relaxed_in": "r²SCAN+rVV10", "starting_structure": "a measured one from the Crystallography Open Database"}, "values": {"band_gap_by_G₀W₀_from_PBE_in_eV": 3.8, "least_direct_gap_by_G₀W₀_from_PBE_in_eV": 3.8, "excess_of_the_least_direct_gap_over_the_band_gap_by_G₀W₀_from_PBE_in_eV": 0}, "notes_on_the_results": {"notes": ["Band gap by G₀W₀: 3.80 eV, direct, at Γ.", "In PBE, G₀W₀'s two edge states lie 2.51 eV apart. With bare exact exchange in place of PBE's exchange and correlation they would lie 8.5 eV apart, so screening takes back 4.6 eV. The quasiparticles' weights Z are 0.77 at the top and 0.80 at the bottom.", "Convergence: 64 k-points, with the screening and the empty bands cut off at 100 eV, give an unconverged 3.70 eV. Extrapolating the mesh, from 32 and 64 points, changes that by −0.02 eV. Extrapolating the basis, by runs with harder PAW files and cutoffs of up to 260 eV on a coarser mesh, and by a remainder that is fitted to higher cutoffs in small cells, changes it by +0.13 eV. The numerical error is about ±0.06 eV, mostly from the basis.", "Spin–orbit coupling narrows r²SCAN's gap by 0.26 eV."], "on_the_method": {"caveats": ["The numerical error is about ±0.06 eV, mostly from the basis."], "uncertainty_of_the_calculation": {"band gap": "0.06 eV"}}}, "run_times": {"this_calculation": ["G₀W₀@PBE quasiparticle energies with their ground state, 6 runs (4 atoms): from 19 s (2×2×2 k-mesh, 330 bands, 100 eV screening cutoff) to 5.7 min (2×2×2 k-mesh, 1,299 bands, 260 eV screening cutoff) on 4 vCPUs (Intel Xeon), summing to 14 min.", "r²SCAN+rVV10 single point with band energies (4 atoms, 75 k-points, bands at 8 k-points): 4 s on 4 vCPUs (AMD EPYC).", "r²SCAN single point, 2 runs (4 atoms): 2 s (75 k-points) and 3 s (320 k-points) on 4 vCPUs (AMD EPYC).", "r²SCAN single point with band energies, 3 runs (4 atoms, 75 k-points): from 2 s (bands at 3 k-points) to 5 s (bands at 60 k-points) on 4 vCPUs (AMD EPYC), summing to 9 s.", "r²SCAN+SOC single point with band energies (4 atoms, 75 k-points, with a search for the band edges over many further k-points): 16 s on 16 vCPUs (AMD EPYC).", "Together these used 59 vCPU-minutes."]}}